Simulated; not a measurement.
{"formula": "Li2NpN2", "space_group": "P-3m1", "property": "relaxed structure and formation energy", "method": {"name": "r²SCAN", "program": "dft", "known_error": "On compounds of Pa to Cm in our tests, with or without rVV10, it missed over 50 measured formation enthalpies by 0.07 to 0.08 eV per atom and 147 volumes by 2.2% on average."}, "notes": ["A learned potential took the relaxation's first steps, and DFT finished it. No distortion of lower symmetry was looked for, except any that an order of spins or orbitals brings, so the crystal may be unstable against one.", "The values with spin–orbit coupling rest on a further run, with no atom moved and the spins started along c. All the others leave it out. With Pa to Cm we haven't tested the coupling's effect on the formation energy against measurement, and it can differ much between functionals and between programs.", "The hull is built from a list of measured and predicted phases of these elements, in the same method. Most of those were relaxed by a learned potential and then loosely by DFT, which in a few left the potential's cell as it was.", "In our tests the cohesive energies of Th to Cm missed by up to 1 eV per atom.", "The formation energy is relative to bcc Li, α-Np and N₂ molecules.", "Our list of phases has no other structure of this formula, so none was compared.", "A partly filled 5f shell has several states in r²SCAN, and a calculation can end in one that is up to 0.1 eV per atom above the lowest, with another gap and another ranking of the magnetic orders.", "The moments on neptunium are the spins alone, without the orbital moment, which opposes the spin and is usually as large or larger. The real moments on neptunium, and their order, may be quite different, or they may vanish.", "Neptunium has no stable isotope, so this crystal is radioactive.", "With spin–orbit coupling a gap in r²SCAN is usually too narrow, so it needn't be nearer the real one than the gap without.", "r²SCAN can choose the wrong magnetic order, or give one to a crystal that really has none."], "caution": "Some of these results are doubtful; see the notes after them.", "structure": {"cell": {"a": 3.5, "c": 5.503}, "sites": [["Li", "2d", "1/3", "2/3", 0.3944], ["Np", "1a", 0, 0, 0], ["N", "2d", "1/3", "2/3", 0.772]], "relaxed_in": "r²SCAN", "before_relaxation": {"source": "a calculated one, made by putting other elements into a structure from the Materials Project or the Crystallography Open Database and relaxing it with the learned potential PET-OMat", "space_group": "P-3m1", "cell": {"a": 3.481, "c": 5.473}, "sites": [["Li", "2d", "1/3", "2/3", 0.3927], ["Np", "1a", 0, 0, 0], ["N", "2d", "1/3", "2/3", 0.7758]]}}, "values": {"formation_energy_eV_per_atom": -1.104, "energy_above_hull_meV_per_atom": 0, "cohesive_energy_eV_per_atom": 4.52, "band_gap_eV": 0.66, "gap_is_direct": true, "least_direct_gap_eV": 0.66, "density_g_per_cm3": 7.93, "volume_Å3_per_atom": 11.68, "magnetic_order": "antiferromagnetic", "kind_of_order_is_decided_in_this_method": false, "net_moment_μB_per_formula_unit": 0.0, "formation_energy_with_spin_orbit_eV_per_atom": -1.119, "band_gap_with_spin_orbit_eV": 0.0, "dimensions_of_bonding": 3, "is_polar": false, "nearest_neighbours_Å": {"Li–N": 2.08, "Np–N": 2.38}, "neighbours": {"Li": "4 N (1 at 2.08 and 3 at 2.22 Å) [LiN₄ tetrahedron, angles 104 to 114°]", "Np": "6 N at 2.38 Å, 6 Li at 2.97 Å and 6 Np at 3.50 Å [NpN₆ octahedron, angles 85 to 95°]", "N": "4 Li (1 at 2.08 and 3 at 2.22 Å) and 3 Np at 2.38 Å"}, "shortest_distances_of_other_pairs_Å": {"Li–Li": 2.33}, "lowest_mixture_of_other_formulas": [{"formula": "Li3NpN3", "space_group": "Pm-3m", "share_of_atoms": 0.7, "formation_energy_eV_per_atom": -1.077, "structure_is_by_analogy": true}, {"formula": "NpN", "space_group": "Fm-3m", "share_of_atoms": 0.2, "formation_energy_eV_per_atom": -1.555, "structure_is_from": "the Materials Project"}, {"formula": "Li", "share_of_atoms": 0.1}], "energy_above_that_mixture_meV_per_atom": -40}, "notes_on_the_results": {"notes": ["Through its 4 N, Li shares edges with 3 Li and 3 Np, and corners with 6 Li (Li–N–Li 104°) and 6 Np. Through its 6 N, Np shares edges with 6 Li and 6 Np, and corners with 12 Li.", "The relaxed crystal is itself among the listed phases, one built by analogy with a form of Li₂ThN₂.", "The magnetic order is undecided, since the lowest states are too close to rank with confidence.", "The gap depends on the order: in r²SCAN and on the same k-points, another state, with a net moment of 3.0 μB per formula unit, has a gap that is 0.25 eV narrower.", "Its gap is called direct or indirect in the zone of the magnetic cell, which is twice as large as the crystal's primitive cell and folds its bands. r²SCAN puts the filled 5f levels of neptunium too high and the empty ones too low, so the real gap may be much wider than r²SCAN's.", "With spin–orbit coupling it has no gap, as the valence and conduction bands overlap by at least 1.21 eV."]}, "run_times": {"relaxation_and_ground_state": ["r²SCAN single point, 10 runs: from 2 s (5 atoms, 450 k-points, light settings) to 49 s (10 atoms, 576 k-points, spin-polarised) on 4 vCPUs (AMD EPYC), summing to 2.8 min.", "r²SCAN single point, 9 runs (spin-polarised): from 11 s (20 atoms, 144 k-points, light settings) to 2.2 min (10 atoms, 576 k-points) on 16 vCPUs, summing to 7.9 min.", "r²SCAN relaxation (5 atoms, 450 k-points, spin-polarised, 9 steps): 61 s on 4 vCPUs (AMD EPYC).", "r²SCAN relaxation, 4 runs (10 atoms, spin-polarised, 7 steps): from 71 s (160 k-points) to 6.8 min (324 k-points) on 16 vCPUs, summing to 14 min.", "r²SCAN single point with band energies (10 atoms, 576 k-points, bands at 112 k-points, spin-polarised): 20 s on 16 vCPUs (AMD EPYC).", "r²SCAN single point with band energies, 2 runs (10 atoms, spin-polarised): 23 s (144 k-points, bands at 8 k-points) and 75 s (576 k-points, bands at 3 k-points) on 4 vCPUs.", "r²SCAN+SOC single point with band energies (10 atoms, 144 k-points, bands at 8 k-points): 33 s on 16 vCPUs (AMD EPYC).", "Together these used 6.3 vCPU-hours."]}}